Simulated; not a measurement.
{"material": "amorphous Ga₀.₈Si₀.₂O₁.₁₆N₀.₂₉ on GaN", "family": "amorphous insulators on GaN and silicon carbide", "design": {"channel": "GaN", "host": "Ga", "guest": "Si", "share": 0.2, "nitrogen": 0.2}, "what": "one periodic stack of amorphous Ga₀.₈Si₀.₂O₁.₁₆N₀.₂₉ and GaN(0001), with two interfaces", "formula": "Ga164H18N138O70Si11", "method": "Quenched from the melt with the learned potential PET-MAD, and partly relaxed in r²SCAN with the channel's inner planes held. The barriers use this stack's line-up, HSE06 edges for the channel, and dielectric-dependent PBE0 edges for the vibrating glass. The channel is two mirrored halves, whose backs are capped with hydrogen and face each other across a gap.", "check_against_measurements": {"summary": "Barriers for holes were compared with 18 photoemission values from three groups, mostly of simple oxides on GaN. A change of insulator within one group's values was 0.63 eV off, against 1.03 eV for predicting no change, but among the metal oxides alone it was hardly better than predicting no change. Barriers for electrons failed the same check (1.6 eV off, no better than no change), and oxynitrides, the interface's own dipole and the other properties are unchecked.", "properties": {"barrier for holes": {"bar": "missed, with an error in a change of 0.63 eV, where 0.5 was allowed and predicting no change gives 1.03", "least_change_taken_as_resolved": "0.65 eV"}}, "failed": {"barrier for electrons": "an error in a change of 1.63 eV, against a bar of 0.50 and 1.60 for predicting no change"}}, "known_limit": "Against 12 measured cases on GaN and SiC, ten of this method's conduction edges were within about 0.8 eV, as often high as low. MgO's was about 3 eV too low, and that of an oxide of Al and Ti 1.5 eV too high. So a change in the barrier for electrons between insulators was no better than predicting none.", "caveats": ["By our own rule, a cell is partly crystallised if its cations' strongest Bragg peak is over half a perfect crystal's. Glassy ones have 0.15 to 0.4 of it, and some lie between.", "The hybrid's gaps of these glasses can miss those of real films by about 2 eV either way. Silica's is 9.9 eV against a measured 8.9 (Afanas'ev and Stesmans, 2000), and MgO's barriers on GaN are 2.3 eV for holes and 0.1 for electrons, against a measured 1.2 and 2.8 (Supardan and colleagues, 2019)."], "against_photoemission": "This very pair wasn't compared. In the check's Ga₂O₃ on GaN, the insulator's conduction edge over the channel's valence edge is 0.38 eV below one group's measured value, and the barrier for holes is within 0.1 eV of one group's measured value. Nitrogen moves the valence edge, and this design may miss by another amount.", "quench_ps": 14.1, "partly_crystallised": false, "strongest_bragg_peak_of_the_cations": 0.335, "barriers_ev": {"electrons": 0.412, "holes": 0.789}, "r2scan_gap_at_one_k_point_ev": 0.187, "largest_force_left_ev_angstrom": 0.097, "structure_from_learned_potential": {"lattice_angstrom": [[9.567, 5.524, 0.0], [-9.567, 5.524, 0.0], [0.0, 0.0, 47.225]], "sites_fractional": [["Ga", 0.0079, 0.4989, 0.5932], ["Ga", 0.1716, 0.8411, 0.5937], ["Ga", 0.9983, 0.0041, 0.5938], ["Ga", 0.1712, 0.3353, 0.5962], ["Ga", 0.3302, 0.6689, 0.5907], ["Ga", 0.3312, 0.1677, 0.5953], ["Ga", 0.5053, 0.5046, 0.5941], ["Ga", 0.6684, 0.8358, 0.592], ["Ga", 0.4987, 0.0023, 0.5908], ["Ga", 0.6705, 0.3406, 0.5903], ["Ga", 0.8447, 0.6729, 0.5931], ["Ga", 0.8316, 0.1676, 0.5938], ["N", 0.1659, 0.6722, 0.5796], ["N", 0.3355, 0.006, 0.58], ["N", 0.1669, 0.1684, 0.5812], ["N", 0.3358, 0.5023, 0.5817], ["N", 0.5001, 0.8352, 0.5798], ["N", 0.4979, 0.3346, 0.5811], ["N", 0.6732, 0.6694, 0.5811], ["N", 0.8329, 0.003, 0.5802], ["N", 0.667, 0.1695, 0.5803], ["N", 0.8423, 0.5048, 0.5801], ["N", 0.0046, 0.8411, 0.5808], ["N", 0.0017, 0.3281, 0.5809], ["Ga", 0.1658, 0.6676, 0.5383], ["Ga", 0.3328, 0.0009, 0.5385], ["Ga", 0.1668, 0.1671, 0.5394], ["Ga", 0.3331, 0.4991, 0.5391], ["Ga", 0.5002, 0.8335, 0.538], ["Ga", 0.4984, 0.3328, 0.5389], ["Ga", 0.6675, 0.6666, 0.5389], ["Ga", 0.834, 0.0009, 0.5386], ["Ga", 0.6674, 0.1669, 0.5382], ["Ga", 0.8354, 0.5013, 0.5385], ["Ga", 0.0007, 0.8347, 0.5389], ["Ga", 0.0007, 0.3322, 0.5391], ["N", 0.0, 0.5, 0.5256], ["N", 0.1667, 0.8333, 0.5256], ["N", 0.0, 0.0, 0.5256], ["N", 0.1667, 0.3333, 0.5256], ["N", 0.3333, 0.6667, 0.5256], ["N", 0.3333, 0.1667, 0.5256], ["N", 0.5, 0.5, 0.5256], ["N", 0.6667, 0.8333, 0.5256], ["N", 0.5, 0.0, 0.5256], ["N", 0.6667, 0.3333, 0.5256], ["N", 0.8333, 0.6667, 0.5256], ["N", 0.8333, 0.1667, 0.5256], ["Ga", 0.0, 0.5, 0.4841], ["Ga", 0.1667, 0.8333, 0.4841], ["Ga", 0.0, 0.0, 0.4841], ["Ga", 0.1667, 0.3333, 0.4841], ["Ga", 0.3333, 0.6667, 0.4841], ["Ga", 0.3333, 0.1667, 0.4841], ["Ga", 0.5, 0.5, 0.4841], ["Ga", 0.6667, 0.8333, 0.4841], ["Ga", 0.5, 0.0, 0.4841], ["Ga", 0.6667, 0.3333, 0.4841], ["Ga", 0.8333, 0.6667, 0.4841], ["Ga", 0.8333, 0.1667, 0.4841], ["N", 0.1667, 0.6667, 0.4706], ["N", 0.3333, 1.0, 0.4706], ["N", 0.1667, 0.1667, 0.4706], ["N", 0.3333, 0.5, 0.4706], ["N", 0.5, 0.8333, 0.4706], ["N", 0.5, 0.3333, 0.4706], ["N", 0.6667, 0.6667, 0.4706], ["N", 0.8333, 1.0, 0.4706], ["N", 0.6667, 0.1667, 0.4706], ["N", 0.8333, 0.5, 0.4706], ["N", 0.0, 0.8333, 0.4706], ["N", 1.0, 0.3333, 0.4706], ["Ga", 0.1667, 0.6667, 0.4291], ["Ga", 0.3333, 1.0, 0.4291], ["Ga", 0.1667, 0.1667, 0.4291], ["Ga", 0.3333, 0.5, 0.4291], ["Ga", 0.5, 0.8333, 0.4291], ["Ga", 0.5, 0.3333, 0.4291], ["Ga", 0.6667, 0.6667, 0.4291], ["Ga", 0.8333, 1.0, 0.4291], ["Ga", 0.6667, 0.1667, 0.4291], ["Ga", 0.8333, 0.5, 0.4291], ["Ga", 0.0, 0.8333, 0.4291], ["Ga", 1.0, 0.3333, 0.4291], ["N", 0.0, 0.5, 0.4156], ["N", 0.1667, 0.8333, 0.4156], ["N", 0.0, 0.0, 0.4156], ["N", 0.1667, 0.3333, 0.4156], ["N", 0.3333, 0.6667, 0.4156], ["N", 0.3333, 0.1667, 0.4156], ["N", 0.5, 0.5, 0.4156], ["N", 0.6667, 0.8333, 0.4156], ["N", 0.5, 0.0, 0.4156], ["N", 0.6667, 0.3333, 0.4156], ["N", 0.8333, 0.6667, 0.4156], ["N", 0.8333, 0.1667, 0.4156], ["Ga", 0.0, 0.5, 0.3741], ["Ga", 0.1667, 0.8333, 0.3741], ["Ga", 0.0, 0.0, 0.3741], ["Ga", 0.1667, 0.3333, 0.3741], ["Ga", 0.3333, 0.6667, 0.3741], ["Ga", 0.3333, 0.1667, 0.3741], ["Ga", 0.5, 0.5, 0.3741], ["Ga", 0.6667, 0.8333, 0.3741], ["Ga", 0.5, 0.0, 0.3741], ["Ga", 0.6667, 0.3333, 0.3741], ["Ga", 0.8333, 0.6667, 0.3741], ["Ga", 0.8333, 0.1667, 0.3741], ["N", 0.1667, 0.6667, 0.3606], ["N", 0.3333, 1.0, 0.3606], ["N", 0.1667, 0.1667, 0.3606], ["N", 0.3333, 0.5, 0.3606], ["N", 0.5, 0.8333, 0.3606], ["N", 0.5, 0.3333, 0.3606], ["N", 0.6667, 0.6667, 0.3606], ["N", 0.8333, 1.0, 0.3606], ["N", 0.6667, 0.1667, 0.3606], ["N", 0.8333, 0.5, 0.3606], ["N", 0.0, 0.8333, 0.3606], ["N", 1.0, 0.3333, 0.3606], ["H", 0.3333, 1.0, 0.339], ["H", 0.1667, 0.1667, 0.339], ["H", 0.3333, 0.5, 0.339], ["H", 0.5, 0.8333, 0.339], ["H", 0.6667, 0.6667, 0.339], ["H", 0.6667, 0.1667, 0.339], ["H", 0.8333, 0.5, 0.339], ["H", 0.0, 0.8333, 0.339], ["H", 1.0, 0.3333, 0.339], ["Ga", 0.9943, 0.4968, 0.9989], ["Ga", 0.1622, 0.8287, 0.9986], ["Ga", 0.0003, 0.9972, 0.0036], ["Ga", 0.1626, 0.3295, 0.998], ["Ga", 0.3333, 0.665, 0.0005], ["Ga", 0.331, 0.1641, 0.9993], ["Ga", 0.495, 0.4906, 0.0029], ["Ga", 0.6603, 0.8254, 0.0012], ["Ga", 0.4983, 0.996, 0.9977], ["Ga", 0.6594, 0.3263, 0.0001], ["Ga", 0.8254, 0.6604, 0.0035], ["Ga", 0.8276, 0.1571, 0.9998], ["N", 0.1643, 0.6637, 0.0129], ["N", 0.331, 0.9954, 0.0116], ["N", 0.1669, 0.1688, 0.0137], ["N", 0.3273, 0.4948, 0.0129], ["N", 0.4967, 0.8317, 0.0136], ["N", 0.4954, 0.3252, 0.0149], ["N", 0.6605, 0.6611, 0.0159], ["N", 0.8287, 0.9921, 0.0141], ["N", 0.6633, 0.1598, 0.013], ["N", 0.8276, 0.4934, 0.0132], ["N", 0.9971, 0.8266, 0.0143], ["N", 0.9952, 0.3276, 0.012], ["Ga", 0.1662, 0.6667, 0.0545], ["Ga", 0.3334, 0.9994, 0.054], ["Ga", 0.1681, 0.1686, 0.0551], ["Ga", 0.332, 0.4993, 0.0548], ["Ga", 0.4995, 0.8336, 0.0549], ["Ga", 0.4996, 0.3318, 0.0555], ["Ga", 0.666, 0.6665, 0.0563], ["Ga", 0.8323, 0.999, 0.0554], ["Ga", 0.666, 0.1652, 0.0545], ["Ga", 0.8326, 0.4981, 0.055], ["Ga", 0.0005, 0.8325, 0.0556], ["Ga", 0.9997, 0.3325, 0.0542], ["N", 0.0, 0.5, 0.0685], ["N", 0.1667, 0.8333, 0.0685], ["N", 0.0, 0.0, 0.0685], ["N", 0.1667, 0.3333, 0.0685], ["N", 0.3333, 0.6667, 0.0685], ["N", 0.3333, 0.1667, 0.0685], ["N", 0.5, 0.5, 0.0685], ["N", 0.6667, 0.8333, 0.0685], ["N", 0.5, 0.0, 0.0685], ["N", 0.6667, 0.3333, 0.0685], ["N", 0.8333, 0.6667, 0.0685], ["N", 0.8333, 0.1667, 0.0685], ["Ga", 0.0, 0.5, 0.11], ["Ga", 0.1667, 0.8333, 0.11], ["Ga", 0.0, 0.0, 0.11], ["Ga", 0.1667, 0.3333, 0.11], ["Ga", 0.3333, 0.6667, 0.11], ["Ga", 0.3333, 0.1667, 0.11], ["Ga", 0.5, 0.5, 0.11], ["Ga", 0.6667, 0.8333, 0.11], ["Ga", 0.5, 0.0, 0.11], ["Ga", 0.6667, 0.3333, 0.11], ["Ga", 0.8333, 0.6667, 0.11], ["Ga", 0.8333, 0.1667, 0.11], ["N", 0.1667, 0.6667, 0.1235], ["N", 0.3333, 1.0, 0.1235], ["N", 0.1667, 0.1667, 0.1235], ["N", 0.3333, 0.5, 0.1235], ["N", 0.5, 0.8333, 0.1235], ["N", 0.5, 0.3333, 0.1235], ["N", 0.6667, 0.6667, 0.1235], ["N", 0.8333, 1.0, 0.1235], ["N", 0.6667, 0.1667, 0.1235], ["N", 0.8333, 0.5, 0.1235], ["N", 0.0, 0.8333, 0.1235], ["N", 1.0, 0.3333, 0.1235], ["Ga", 0.1667, 0.6667, 0.165], ["Ga", 0.3333, 1.0, 0.165], ["Ga", 0.1667, 0.1667, 0.165], ["Ga", 0.3333, 0.5, 0.165], ["Ga", 0.5, 0.8333, 0.165], ["Ga", 0.5, 0.3333, 0.165], ["Ga", 0.6667, 0.6667, 0.165], ["Ga", 0.8333, 1.0, 0.165], ["Ga", 0.6667, 0.1667, 0.165], ["Ga", 0.8333, 0.5, 0.165], ["Ga", 0.0, 0.8333, 0.165], ["Ga", 1.0, 0.3333, 0.165], ["N", 0.0, 0.5, 0.1785], ["N", 0.1667, 0.8333, 0.1785], ["N", 0.0, 0.0, 0.1785], ["N", 0.1667, 0.3333, 0.1785], ["N", 0.3333, 0.6667, 0.1785], ["N", 0.3333, 0.1667, 0.1785], ["N", 0.5, 0.5, 0.1785], ["N", 0.6667, 0.8333, 0.1785], ["N", 0.5, 0.0, 0.1785], ["N", 0.6667, 0.3333, 0.1785], ["N", 0.8333, 0.6667, 0.1785], ["N", 0.8333, 0.1667, 0.1785], ["Ga", 0.0, 0.5, 0.22], ["Ga", 0.1667, 0.8333, 0.22], ["Ga", 0.0, 0.0, 0.22], ["Ga", 0.1667, 0.3333, 0.22], ["Ga", 0.3333, 0.6667, 0.22], ["Ga", 0.3333, 0.1667, 0.22], ["Ga", 0.5, 0.5, 0.22], ["Ga", 0.6667, 0.8333, 0.22], ["Ga", 0.5, 0.0, 0.22], ["Ga", 0.6667, 0.3333, 0.22], ["Ga", 0.8333, 0.6667, 0.22], ["Ga", 0.8333, 0.1667, 0.22], ["N", 0.1667, 0.6667, 0.2335], ["N", 0.3333, 1.0, 0.2335], ["N", 0.1667, 0.1667, 0.2335], ["N", 0.3333, 0.5, 0.2335], ["N", 0.5, 0.8333, 0.2335], ["N", 0.5, 0.3333, 0.2335], ["N", 0.6667, 0.6667, 0.2335], ["N", 0.8333, 1.0, 0.2335], ["N", 0.6667, 0.1667, 0.2335], ["N", 0.8333, 0.5, 0.2335], ["N", 0.0, 0.8333, 0.2335], ["N", 1.0, 0.3333, 0.2335], ["H", 0.3333, 1.0, 0.2551], ["H", 0.1667, 0.1667, 0.2551], ["H", 0.3333, 0.5, 0.2551], ["H", 0.5, 0.8333, 0.2551], ["H", 0.6667, 0.6667, 0.2551], ["H", 0.6667, 0.1667, 0.2551], ["H", 0.8333, 0.5, 0.2551], ["H", 0.0, 0.8333, 0.2551], ["H", 1.0, 0.3333, 0.2551], ["Ga", 0.9321, 0.0647, 0.9415], ["O", 0.8226, 0.4784, 0.7406], ["O", 0.5357, 0.5151, 0.6343], ["Si", 0.588, 0.863, 0.7063], ["O", 0.1852, 0.8653, 0.6329], ["N", 0.7357, 0.239, 0.9152], ["O", 0.5063, 0.9745, 0.9575], ["Si", 0.8465, 0.3506, 0.7391], ["Ga", 0.04, 0.7488, 0.8017], ["Si", 0.6549, 0.3158, 0.9298], ["O", 0.1828, 0.4721, 0.9104], ["Ga", 0.5154, 0.0903, 0.7389], ["O", 0.2667, 0.5196, 0.6716], ["Ga", 0.8201, 0.3033, 0.8802], ["N", 0.495, 0.2468, 0.7309], ["N", 0.0725, 0.1159, 0.8434], ["O", 0.2358, 0.0301, 0.9136], ["Ga", 0.4619, 0.2091, 0.8717], ["Ga", 0.6647, 0.9672, 0.8669], ["Ga", 0.6555, 0.1889, 0.6463], ["Ga", 0.9001, 0.6704, 0.7371], ["O", 0.3324, 0.1785, 0.9612], ["O", 0.8225, 0.1501, 0.8654], ["O", 0.0697, 0.4812, 0.6286], ["Ga", 0.7147, 0.6085, 0.7915], ["Ga", 0.7028, 0.515, 0.6478], ["N", 0.6022, 0.9132, 0.9084], ["O", 0.6483, 0.4585, 0.8156], ["O", 0.5834, 0.9844, 0.7235], ["O", 0.0243, 0.0035, 0.9651], ["N", 0.7378, 0.4991, 0.6855], ["Ga", 0.5668, 0.3308, 0.696], ["Ga", 0.2693, 0.6158, 0.8133], ["Ga", 0.3469, 0.0225, 0.6548], ["Si", 0.9572, 0.2081, 0.7085], ["Ga", 0.27, 0.7581, 0.6974], ["O", 0.74, 0.9359, 0.7788], ["N", 0.8, 0.8951, 0.8702], ["O", 0.2243, 0.3232, 0.6348], ["Si", 0.2385, 0.7963, 0.7543], ["O", 0.7605, 0.596, 0.8655], ["O", 0.3061, 0.1426, 0.6353], ["N", 0.4476, 0.425, 0.694], ["Ga", 0.8705, 0.5781, 0.8997], ["Ga", 0.1538, 0.9612, 0.7091], ["N", 0.7302, 0.8993, 0.6863], ["Ga", 0.037, 0.743, 0.6561], ["Ga", 0.843, 0.7801, 0.8482], ["Ga", 0.7952, 0.1159, 0.7732], ["O", 0.6155, 0.769, 0.9632], ["O", 0.5668, 0.9122, 0.8347], ["O", 0.33, 0.689, 0.6307], ["O", 0.1166, 0.3016, 0.7212], ["Ga", 0.14, 0.3502, 0.7626], ["O", 0.7992, 0.6765, 0.9638], ["Ga", 0.1542, 0.5304, 0.9457], ["Ga", 0.2823, 0.2984, 0.7137], ["O", 0.6558, 0.3069, 0.8596], ["Ga", 0.6731, 0.074, 0.934], ["N", 0.0231, 0.7973, 0.8407], ["N", 0.7636, 0.6227, 0.7036], ["O", 0.4905, 0.2269, 0.9133], ["O", 0.95, 0.546, 0.8149], ["N", 0.9516, 0.4944, 0.88], ["O", 0.9023, 0.8526, 0.7326], ["Si", 0.6389, 0.6399, 0.9528], ["Ga", 0.4837, 0.347, 0.7618], ["Ga", 0.4555, 0.4827, 0.8965], ["O", 0.9958, 0.756, 0.912], ["N", 0.224, 0.6602, 0.8474], ["O", 0.999, 0.5109, 0.9603], ["O", 0.7183, 0.4759, 0.9211], ["N", 0.5869, 0.5449, 0.7605], ["Ga", 0.8218, 0.0148, 0.6539], ["O", 0.4557, 0.8108, 0.6826], ["Ga", 0.4486, 0.8102, 0.9356], ["O", 0.791, 0.1504, 0.6346], ["N", 0.1565, 0.4228, 0.8016], ["Si", 0.3334, 0.183, 0.9279], ["Ga", 0.4966, 0.834, 0.6445], ["O", 0.6881, 0.3539, 0.6298], ["Ga", 0.5871, 0.5751, 0.7181], ["O", 0.4415, 0.6951, 0.7928], ["O", 0.0535, 0.1632, 0.7778], ["O", 0.9718, 0.1564, 0.6775], ["Ga", 0.9696, 0.0091, 0.754], ["Ga", 0.1424, 0.1485, 0.6533], ["Ga", 0.6246, 0.8362, 0.8087], ["O", 0.6135, 0.6311, 0.9181], ["O", 0.6615, 0.8589, 0.6311], ["O", 0.5238, 0.4926, 0.9648], ["O", 0.1041, 0.7832, 0.7341], ["O", 0.1285, 0.825, 0.9596], ["O", 0.716, 0.2121, 0.7558], ["Ga", 0.3784, 0.4527, 0.6583], ["Ga", 0.9758, 0.4136, 0.7992], ["O", 0.8932, 0.7008, 0.7767], ["Ga", 0.9584, 0.0907, 0.8749], ["O", 0.3245, 0.4202, 0.7503], ["O", 0.2829, 0.7568, 0.912], ["O", 0.4379, 0.6229, 0.8815], ["O", 0.3607, 0.2099, 0.7848], ["Ga", 0.189, 0.8503, 0.9212], ["N", 0.349, 0.9715, 0.7595], ["O", 0.152, 0.3502, 0.9568], ["O", 0.8104, 0.1031, 0.9613], ["O", 0.3322, 0.0666, 0.8529], ["O", 0.8678, 0.6672, 0.6334], ["O", 0.8816, 0.0964, 0.7348], ["O", 0.7159, 0.7364, 0.8172], ["O", 0.9792, 0.023, 0.6336], ["O", 0.4918, 0.0005, 0.6332], ["O", 0.2089, 0.1398, 0.6894], ["O", 0.5341, 0.175, 0.6736], ["Ga", 0.8364, 0.8177, 0.6949], ["O", 0.4966, 0.3984, 0.8652], ["O", 0.1796, 0.7143, 0.7845], ["O", 0.5467, 0.7208, 0.7263], ["O", 0.3272, 0.6638, 0.9602], ["O", 0.0135, 0.8643, 0.6808], ["O", 0.1683, 0.0613, 0.7436], ["O", 0.8776, 0.2209, 0.8059], ["O", 0.1496, 0.9593, 0.796], ["Ga", 0.0567, 0.2228, 0.8161], ["Si", 0.1853, 0.575, 0.6517], ["Ga", 0.453, 0.611, 0.7605], ["N", 0.1224, 0.651, 0.6734], ["O", 0.6309, 0.284, 0.9627], ["Ga", 0.7012, 0.8128, 0.9038], ["Ga", 0.9613, 0.8256, 0.9468], ["Ga", 0.0396, 0.6223, 0.8507], ["Si", 0.2642, 0.0554, 0.7719], ["Si", 0.6507, 0.4493, 0.8495], ["O", 0.876, 0.2987, 0.7086], ["O", 0.2951, 0.9415, 0.6912], ["O", 0.8457, 0.882, 0.9287], ["N", 0.3155, 0.3187, 0.9141], ["Ga", 0.2776, 0.628, 0.8819], ["N", 0.0213, 0.1762, 0.9108], ["Ga", 0.1572, 0.004, 0.8387], ["O", 0.985, 0.3895, 0.7587], ["O", 0.3008, 0.7213, 0.7341], ["Si", 0.1663, 0.3198, 0.9217]]}, "structure_after_r2scan": {"lattice_angstrom": [[9.567, 5.524, 0.0], [-9.567, 5.524, 0.0], [0.0, 0.0, 47.225]], "sites_fractional": [["Ga", 0.0079, 0.4993, 0.5948], ["Ga", 0.1718, 0.8412, 0.5947], ["Ga", 0.998, 0.0057, 0.5945], ["Ga", 0.1744, 0.3375, 0.5952], ["Ga", 0.3311, 0.6675, 0.5926], ["Ga", 0.3328, 0.1681, 0.5947], ["Ga", 0.5083, 0.5057, 0.5938], ["Ga", 0.6687, 0.8359, 0.5927], ["Ga", 0.5001, 0.0021, 0.5922], ["Ga", 0.6719, 0.3403, 0.5912], ["Ga", 0.8457, 0.6736, 0.5943], ["Ga", 0.8321, 0.1679, 0.5941], ["N", 0.1673, 0.6717, 0.5807], ["N", 0.3361, 0.0047, 0.5803], ["N", 0.1676, 0.1684, 0.581], ["N", 0.339, 0.5044, 0.5811], ["N", 0.4991, 0.834, 0.5804], ["N", 0.5001, 0.335, 0.5809], ["N", 0.6757, 0.6712, 0.581], ["N", 0.8331, 0.0031, 0.5802], ["N", 0.667, 0.1692, 0.5801], ["N", 0.8435, 0.5057, 0.5806], ["N", 0.0055, 0.8423, 0.5814], ["N", 0.0032, 0.3308, 0.5812], ["Ga", 0.1662, 0.6674, 0.5391], ["Ga", 0.3332, 0.0006, 0.5389], ["Ga", 0.1666, 0.1668, 0.5394], ["Ga", 0.3337, 0.5, 0.5391], ["Ga", 0.4997, 0.8332, 0.5386], ["Ga", 0.499, 0.333, 0.539], ["Ga", 0.6682, 0.6672, 0.5391], ["Ga", 0.8338, 0.0008, 0.5389], ["Ga", 0.667, 0.1668, 0.5386], ["Ga", 0.8358, 0.5016, 0.5389], ["Ga", 0.0008, 0.8348, 0.5394], ["Ga", 0.0005, 0.3327, 0.5395], ["N", 0.0, 0.5, 0.5256], ["N", 0.1667, 0.8333, 0.5256], ["N", 0.0, 0.0, 0.5256], ["N", 0.1667, 0.3333, 0.5256], ["N", 0.3333, 0.6667, 0.5256], ["N", 0.3333, 0.1667, 0.5256], ["N", 0.5, 0.5, 0.5256], ["N", 0.6667, 0.8333, 0.5256], ["N", 0.5, 0.0, 0.5256], ["N", 0.6667, 0.3333, 0.5256], ["N", 0.8333, 0.6667, 0.5256], ["N", 0.8333, 0.1667, 0.5256], ["Ga", 0.0, 0.5, 0.4841], ["Ga", 0.1667, 0.8333, 0.4841], ["Ga", 0.0, 0.0, 0.4841], ["Ga", 0.1667, 0.3333, 0.4841], ["Ga", 0.3333, 0.6667, 0.4841], ["Ga", 0.3333, 0.1667, 0.4841], ["Ga", 0.5, 0.5, 0.4841], ["Ga", 0.6667, 0.8333, 0.4841], ["Ga", 0.5, 0.0, 0.4841], ["Ga", 0.6667, 0.3333, 0.4841], ["Ga", 0.8333, 0.6667, 0.4841], ["Ga", 0.8333, 0.1667, 0.4841], ["N", 0.1667, 0.6667, 0.4706], ["N", 0.3333, 1.0, 0.4706], ["N", 0.1667, 0.1667, 0.4706], ["N", 0.3333, 0.5, 0.4706], ["N", 0.5, 0.8333, 0.4706], ["N", 0.5, 0.3333, 0.4706], ["N", 0.6667, 0.6667, 0.4706], ["N", 0.8333, 1.0, 0.4706], ["N", 0.6667, 0.1667, 0.4706], ["N", 0.8333, 0.5, 0.4706], ["N", 0.0, 0.8333, 0.4706], ["N", 1.0, 0.3333, 0.4706], ["Ga", 0.1667, 0.6667, 0.4291], ["Ga", 0.3333, 1.0, 0.4291], ["Ga", 0.1667, 0.1667, 0.4291], ["Ga", 0.3333, 0.5, 0.4291], ["Ga", 0.5, 0.8333, 0.4291], ["Ga", 0.5, 0.3333, 0.4291], ["Ga", 0.6667, 0.6667, 0.4291], ["Ga", 0.8333, 1.0, 0.4291], ["Ga", 0.6667, 0.1667, 0.4291], ["Ga", 0.8333, 0.5, 0.4291], ["Ga", 0.0, 0.8333, 0.4291], ["Ga", 1.0, 0.3333, 0.4291], ["N", 0.0, 0.5, 0.4156], ["N", 0.1667, 0.8333, 0.4156], ["N", 0.0, 0.0, 0.4156], ["N", 0.1667, 0.3333, 0.4156], ["N", 0.3333, 0.6667, 0.4156], ["N", 0.3333, 0.1667, 0.4156], ["N", 0.5, 0.5, 0.4156], ["N", 0.6667, 0.8333, 0.4156], ["N", 0.5, 0.0, 0.4156], ["N", 0.6667, 0.3333, 0.4156], ["N", 0.8333, 0.6667, 0.4156], ["N", 0.8333, 0.1667, 0.4156], ["Ga", 0.0, 0.5, 0.3741], ["Ga", 0.1667, 0.8333, 0.3741], ["Ga", 0.0, 0.0, 0.3741], ["Ga", 0.1667, 0.3333, 0.3741], ["Ga", 0.3333, 0.6667, 0.3741], ["Ga", 0.3333, 0.1667, 0.3741], ["Ga", 0.5, 0.5, 0.3741], ["Ga", 0.6667, 0.8333, 0.3741], ["Ga", 0.5, 0.0, 0.3741], ["Ga", 0.6667, 0.3333, 0.3741], ["Ga", 0.8333, 0.6667, 0.3741], ["Ga", 0.8333, 0.1667, 0.3741], ["N", 0.1667, 0.6667, 0.3606], ["N", 0.3333, 1.0, 0.3606], ["N", 0.1667, 0.1667, 0.3606], ["N", 0.3333, 0.5, 0.3606], ["N", 0.5, 0.8333, 0.3606], ["N", 0.5, 0.3333, 0.3606], ["N", 0.6667, 0.6667, 0.3606], ["N", 0.8333, 1.0, 0.3606], ["N", 0.6667, 0.1667, 0.3606], ["N", 0.8333, 0.5, 0.3606], ["N", 0.0, 0.8333, 0.3606], ["N", 1.0, 0.3333, 0.3606], ["H", 0.3333, 1.0, 0.339], ["H", 0.1667, 0.1667, 0.339], ["H", 0.3333, 0.5, 0.339], ["H", 0.5, 0.8333, 0.339], ["H", 0.6667, 0.6667, 0.339], ["H", 0.6667, 0.1667, 0.339], ["H", 0.8333, 0.5, 0.339], ["H", 0.0, 0.8333, 0.339], ["H", 1.0, 0.3333, 0.339], ["Ga", 0.9956, 0.499, 0.9989], ["Ga", 0.1633, 0.8308, 0.9984], ["Ga", 0.0015, 0.9995, 0.0034], ["Ga", 0.164, 0.3321, 0.9978], ["Ga", 0.3347, 0.6676, 0.0003], ["Ga", 0.332, 0.1663, 0.9992], ["Ga", 0.4964, 0.4929, 0.0026], ["Ga", 0.6612, 0.8274, 0.0013], ["Ga", 0.4997, 0.9984, 0.9976], ["Ga", 0.6604, 0.3281, 0.0003], ["Ga", 0.8266, 0.6629, 0.0033], ["Ga", 0.8289, 0.1591, 0.9998], ["N", 0.1656, 0.6659, 0.0129], ["N", 0.3321, 0.9976, 0.0116], ["N", 0.168, 0.1709, 0.0137], ["N", 0.3288, 0.4973, 0.0128], ["N", 0.498, 0.8338, 0.0136], ["N", 0.4964, 0.3274, 0.0149], ["N", 0.6617, 0.6631, 0.016], ["N", 0.8299, 0.9939, 0.0142], ["N", 0.6646, 0.1618, 0.0131], ["N", 0.8287, 0.4957, 0.0132], ["N", 0.9983, 0.8288, 0.0143], ["N", 0.9964, 0.3297, 0.012], ["Ga", 0.1665, 0.667, 0.0544], ["Ga", 0.3336, 0.9997, 0.0539], ["Ga", 0.1682, 0.1689, 0.055], ["Ga", 0.332, 0.4994, 0.0547], ["Ga", 0.4996, 0.8339, 0.0549], ["Ga", 0.4996, 0.3322, 0.0555], ["Ga", 0.666, 0.6667, 0.0562], ["Ga", 0.8324, 0.9992, 0.0553], ["Ga", 0.666, 0.1654, 0.0545], ["Ga", 0.8328, 0.4987, 0.0549], ["Ga", 0.0006, 0.8326, 0.0555], ["Ga", 0.9998, 0.3328, 0.0541], ["N", 0.0, 0.5, 0.0685], ["N", 0.1667, 0.8333, 0.0685], ["N", 0.0, 0.0, 0.0685], ["N", 0.1667, 0.3333, 0.0685], ["N", 0.3333, 0.6667, 0.0685], ["N", 0.3333, 0.1667, 0.0685], ["N", 0.5, 0.5, 0.0685], ["N", 0.6667, 0.8333, 0.0685], ["N", 0.5, 0.0, 0.0685], ["N", 0.6667, 0.3333, 0.0685], ["N", 0.8333, 0.6667, 0.0685], ["N", 0.8333, 0.1667, 0.0685], ["Ga", 0.0, 0.5, 0.11], ["Ga", 0.1667, 0.8333, 0.11], ["Ga", 0.0, 0.0, 0.11], ["Ga", 0.1667, 0.3333, 0.11], ["Ga", 0.3333, 0.6667, 0.11], ["Ga", 0.3333, 0.1667, 0.11], ["Ga", 0.5, 0.5, 0.11], ["Ga", 0.6667, 0.8333, 0.11], ["Ga", 0.5, 0.0, 0.11], ["Ga", 0.6667, 0.3333, 0.11], ["Ga", 0.8333, 0.6667, 0.11], ["Ga", 0.8333, 0.1667, 0.11], ["N", 0.1667, 0.6667, 0.1235], ["N", 0.3333, 1.0, 0.1235], ["N", 0.1667, 0.1667, 0.1235], ["N", 0.3333, 0.5, 0.1235], ["N", 0.5, 0.8333, 0.1235], ["N", 0.5, 0.3333, 0.1235], ["N", 0.6667, 0.6667, 0.1235], ["N", 0.8333, 1.0, 0.1235], ["N", 0.6667, 0.1667, 0.1235], ["N", 0.8333, 0.5, 0.1235], ["N", 0.0, 0.8333, 0.1235], ["N", 1.0, 0.3333, 0.1235], ["Ga", 0.1667, 0.6667, 0.165], ["Ga", 0.3333, 1.0, 0.165], ["Ga", 0.1667, 0.1667, 0.165], ["Ga", 0.3333, 0.5, 0.165], ["Ga", 0.5, 0.8333, 0.165], ["Ga", 0.5, 0.3333, 0.165], ["Ga", 0.6667, 0.6667, 0.165], ["Ga", 0.8333, 1.0, 0.165], ["Ga", 0.6667, 0.1667, 0.165], ["Ga", 0.8333, 0.5, 0.165], ["Ga", 0.0, 0.8333, 0.165], ["Ga", 1.0, 0.3333, 0.165], ["N", 0.0, 0.5, 0.1785], ["N", 0.1667, 0.8333, 0.1785], ["N", 0.0, 0.0, 0.1785], ["N", 0.1667, 0.3333, 0.1785], ["N", 0.3333, 0.6667, 0.1785], ["N", 0.3333, 0.1667, 0.1785], ["N", 0.5, 0.5, 0.1785], ["N", 0.6667, 0.8333, 0.1785], ["N", 0.5, 0.0, 0.1785], ["N", 0.6667, 0.3333, 0.1785], ["N", 0.8333, 0.6667, 0.1785], ["N", 0.8333, 0.1667, 0.1785], ["Ga", 0.0, 0.5, 0.22], ["Ga", 0.1667, 0.8333, 0.22], ["Ga", 0.0, 0.0, 0.22], ["Ga", 0.1667, 0.3333, 0.22], ["Ga", 0.3333, 0.6667, 0.22], ["Ga", 0.3333, 0.1667, 0.22], ["Ga", 0.5, 0.5, 0.22], ["Ga", 0.6667, 0.8333, 0.22], ["Ga", 0.5, 0.0, 0.22], ["Ga", 0.6667, 0.3333, 0.22], ["Ga", 0.8333, 0.6667, 0.22], ["Ga", 0.8333, 0.1667, 0.22], ["N", 0.1667, 0.6667, 0.2335], ["N", 0.3333, 1.0, 0.2335], ["N", 0.1667, 0.1667, 0.2335], ["N", 0.3333, 0.5, 0.2335], ["N", 0.5, 0.8333, 0.2335], ["N", 0.5, 0.3333, 0.2335], ["N", 0.6667, 0.6667, 0.2335], ["N", 0.8333, 1.0, 0.2335], ["N", 0.6667, 0.1667, 0.2335], ["N", 0.8333, 0.5, 0.2335], ["N", 0.0, 0.8333, 0.2335], ["N", 1.0, 0.3333, 0.2335], ["H", 0.3333, 1.0, 0.2551], ["H", 0.1667, 0.1667, 0.2551], ["H", 0.3333, 0.5, 0.2551], ["H", 0.5, 0.8333, 0.2551], ["H", 0.6667, 0.6667, 0.2551], ["H", 0.6667, 0.1667, 0.2551], ["H", 0.8333, 0.5, 0.2551], ["H", 0.0, 0.8333, 0.2551], ["H", 1.0, 0.3333, 0.2551], ["Ga", 0.9339, 0.0695, 0.9413], ["O", 0.7916, 0.4767, 0.7476], ["O", 0.5468, 0.5214, 0.6334], ["Si", 0.5833, 0.865, 0.7072], ["O", 0.1872, 0.866, 0.6339], ["N", 0.7366, 0.2441, 0.916], ["O", 0.5086, 0.9781, 0.9578], ["Si", 0.8131, 0.3469, 0.7447], ["Ga", 0.0315, 0.7517, 0.803], ["Si", 0.6543, 0.3194, 0.9303], ["O", 0.1864, 0.478, 0.9107], ["Ga", 0.5076, 0.0858, 0.7415], ["O", 0.25, 0.496, 0.6748], ["Ga", 0.8226, 0.3099, 0.8812], ["N", 0.5047, 0.2472, 0.7315], ["N", 0.0798, 0.1276, 0.8439], ["O", 0.2367, 0.0347, 0.9138], ["Ga", 0.4617, 0.2124, 0.8721], ["Ga", 0.6687, 0.9752, 0.8666], ["Ga", 0.6612, 0.1937, 0.6484], ["Ga", 0.8914, 0.6705, 0.7396], ["O", 0.3307, 0.1826, 0.9614], ["O", 0.8255, 0.1561, 0.8672], ["O", 0.0647, 0.4829, 0.6309], ["Ga", 0.6997, 0.6017, 0.7916], ["Ga", 0.7107, 0.5166, 0.6487], ["N", 0.6034, 0.9185, 0.9085], ["O", 0.6429, 0.4545, 0.8162], ["O", 0.5774, 0.9862, 0.7243], ["O", 0.0243, 0.0067, 0.9651], ["N", 0.7302, 0.4961, 0.6868], ["Ga", 0.5525, 0.3294, 0.6964], ["Ga", 0.2659, 0.6274, 0.8127], ["Ga", 0.3506, 0.024, 0.6546], ["Si", 0.9208, 0.2099, 0.711], ["Ga", 0.2654, 0.7726, 0.7003], ["O", 0.758, 0.9464, 0.7821], ["N", 0.8018, 0.9011, 0.87], ["O", 0.2363, 0.3365, 0.6331], ["Si", 0.2271, 0.7955, 0.7562], ["O", 0.7607, 0.5978, 0.8659], ["O", 0.3059, 0.1421, 0.6345], ["N", 0.4448, 0.4363, 0.6944], ["Ga", 0.8691, 0.5813, 0.9002], ["Ga", 0.1599, 0.0055, 0.7063], ["N", 0.7195, 0.8926, 0.6861], ["Ga", 0.0405, 0.7507, 0.6582], ["Ga", 0.8398, 0.7814, 0.8484], ["Ga", 0.7995, 0.1264, 0.7775], ["O", 0.6182, 0.7733, 0.9633], ["O", 0.573, 0.9227, 0.8343], ["O", 0.3322, 0.672, 0.6336], ["O", 0.0813, 0.3124, 0.722], ["Ga", 0.1238, 0.3593, 0.7623], ["O", 0.8015, 0.6818, 0.9639], ["Ga", 0.1561, 0.5371, 0.9455], ["Ga", 0.2561, 0.371, 0.7068], ["O", 0.6566, 0.3106, 0.8606], ["Ga", 0.6749, 0.078, 0.9341], ["N", 0.0225, 0.8039, 0.842], ["N", 0.7615, 0.6207, 0.7046], ["O", 0.491, 0.2309, 0.9136], ["O", 0.9446, 0.5519, 0.8174], ["N", 0.9556, 0.5006, 0.8813], ["O", 0.8753, 0.842, 0.7347], ["Si", 0.6414, 0.6448, 0.9525], ["Ga", 0.4794, 0.3415, 0.7608], ["Ga", 0.4571, 0.4879, 0.8967], ["O", 0.9965, 0.7603, 0.9121], ["N", 0.2239, 0.6668, 0.8479], ["O", 0.0006, 0.5154, 0.9604], ["O", 0.7181, 0.48, 0.922], ["N", 0.5647, 0.5393, 0.7615], ["Ga", 0.8194, 0.0187, 0.6551], ["O", 0.447, 0.8113, 0.6844], ["Ga", 0.4494, 0.8158, 0.9353], ["O", 0.7867, 0.1475, 0.6335], ["N", 0.1532, 0.4315, 0.8016], ["Si", 0.3339, 0.1879, 0.928], ["Ga", 0.4976, 0.831, 0.6467], ["O", 0.6958, 0.357, 0.6304], ["Ga", 0.5857, 0.5782, 0.7197], ["O", 0.4418, 0.7058, 0.7931], ["O", 0.0391, 0.1698, 0.7774], ["O", 0.9339, 0.1659, 0.6797], ["Ga", 0.939, 0.9997, 0.7561], ["Ga", 0.1551, 0.1604, 0.6505], ["Ga", 0.6239, 0.8357, 0.8093], ["O", 0.616, 0.6365, 0.918], ["O", 0.6608, 0.8576, 0.6314], ["O", 0.5261, 0.4978, 0.9647], ["O", 0.0879, 0.7615, 0.7373], ["O", 0.1294, 0.8291, 0.9596], ["O", 0.6959, 0.2036, 0.7625], ["Ga", 0.3925, 0.4641, 0.6568], ["Ga", 0.9707, 0.4187, 0.8023], ["O", 0.8823, 0.7057, 0.7792], ["Ga", 0.9618, 0.0969, 0.8748], ["O", 0.2992, 0.4566, 0.7453], ["O", 0.2839, 0.7622, 0.9121], ["O", 0.4404, 0.6289, 0.8819], ["O", 0.3373, 0.2143, 0.7822], ["Ga", 0.1891, 0.8545, 0.9212], ["N", 0.3335, 0.9727, 0.7599], ["O", 0.1535, 0.3559, 0.9572], ["O", 0.8125, 0.1073, 0.9615], ["O", 0.332, 0.0715, 0.853], ["O", 0.875, 0.6705, 0.6345], ["O", 0.8598, 0.0957, 0.7369], ["O", 0.7038, 0.7282, 0.8188], ["O", 0.9826, 0.0377, 0.6341], ["O", 0.4899, 0.9951, 0.6339], ["O", 0.1962, 0.175, 0.6887], ["O", 0.5255, 0.1803, 0.6723], ["Ga", 0.8309, 0.8169, 0.6961], ["O", 0.4967, 0.4018, 0.8659], ["O", 0.1777, 0.7187, 0.7874], ["O", 0.5473, 0.7269, 0.7274], ["O", 0.3288, 0.6695, 0.9603], ["O", 0.0122, 0.8752, 0.6821], ["O", 0.1402, 0.0467, 0.7438], ["O", 0.8788, 0.2277, 0.8105], ["O", 0.1399, 0.963, 0.7968], ["Ga", 0.0618, 0.2317, 0.8159], ["Si", 0.1804, 0.5694, 0.6545], ["Ga", 0.4411, 0.6208, 0.7598], ["N", 0.1269, 0.6575, 0.6753], ["O", 0.6276, 0.286, 0.9632], ["Ga", 0.7017, 0.8179, 0.9035], ["Ga", 0.9623, 0.8306, 0.9464], ["Ga", 0.0407, 0.6316, 0.8522], ["Si", 0.2451, 0.0552, 0.7709], ["Si", 0.6502, 0.4512, 0.8499], ["O", 0.8347, 0.2954, 0.7135], ["O", 0.2866, 0.9539, 0.692], ["O", 0.8473, 0.8877, 0.9283], ["N", 0.3177, 0.3245, 0.9145], ["Ga", 0.2796, 0.6332, 0.8818], ["N", 0.0247, 0.1817, 0.9109], ["Ga", 0.1566, 0.0094, 0.8387], ["O", 0.9587, 0.3881, 0.7623], ["O", 0.3022, 0.7313, 0.7365], ["Si", 0.1685, 0.3253, 0.9221]]}, "definitions": "The barrier for holes is the channel's valence edge less the insulator's, and that for electrons is the insulator's conduction edge less the channel's. By our own rule, the glass's valence edge passes over one filled level for every 20 anions, which in oxides usually puts it 0.2 to 0.7 eV under the highest, and with nitrogen can put it further. Its conduction edge passes over up to as many empty levels that are spread over fewer than ten atoms.", "run_times": ["r²SCAN and HSE06 on the channel's crystal (4 atoms): 11 s on 16 vCPUs (Intel Xeon).", "melt, quench and vibrations of the glass with PET-MAD, 6 runs (125 atoms): 1,916 to 2,799 s each on 4 vCPUs (AMD EPYC).", "r²SCAN relaxation of the glass in the DFT code, 6 runs (125 atoms): 270 to 774 s each on 16 vCPUs (AMD EPYC, Intel Xeon).", "levels of the glass in the DFT code, once with HSE06 and twice with dielectric-dependent PBE0, 6 runs (125 atoms): 382 to 780 s each on 16 vCPUs (AMD EPYC).", "melt and quench of the insulator on the channel with PET-MAD, 10 runs (311 atoms): 1,179 to 1,653 s each on 16 vCPUs (AMD EPYC).", "r²SCAN relaxation of the stack in the DFT code, 10 runs (401 atoms): 376 to 906 s each on 16 vCPUs (AMD EPYC, Intel Xeon)."]}